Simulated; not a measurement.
{"step": "H2* + Cl* → HCl* + H*", "face": "C49-TiSi₂(021)", "about": "Part of a network of reactions for the thermal atomic layer deposition of TiSi2 on itself. The slab was cut from the crystal at rev-vdW-DF2's lattice (a = 3.537, b = 13.585, c = 3.572 Å), and is 8.6 Å thick, with its lowest 56% of atoms held and Si outermost. In rev-vdW-DF2 it had the lowest surface energy, by only 0.1%, of 34 endings of 9 low-index faces that aren't polar, each in its smallest cell, at chemical potentials midway between those of the film's equilibria with its two neighbouring solids. In rev-vdW-DF2's tests of this slab with Cl, CO and an adatom, a finer k-mesh than the energies' moved an energy of adsorption by up to 0.010 eV (0.7%), a wider cell (where the site was the same) by 0.01 eV (0.8%), and more held layers by 0.04 eV (3.3%), where the percentages are of those energies' mean size. By rev-vdW-DF2's static energies this ending would take up more Si even at the film's Si-poor limit, so a lone fragment here binds to a face that would probably be partly covered. The solid TiSi2 of a cycle's reactions is the usual form, against which this one's static energy is -0.015 eV an atom in rev-vdW-DF2. The film is taken to be this form of the crystal, though it may grow in another, or be amorphous.", "method": "Plane-wave PAW DFT in our DFT code. rev-vdW-DF2 made the structures and vibrations, from starts that learned potentials proposed, and r²SCAN+rVV10, optB88-vdW and RPBE are single points on those structures. optB88-vdW is close kin to rev-vdW-DF2, so their agreement shows little, and RPBE has no dispersion, so it binds large fragments too weakly. A star marks what is adsorbed. Each fragment is alone in its cell on a clean face, where a film that grows is crowded and rough. Energies are electronic, with no zero-point energy unless they say so. The slab is Ti30Si60, with its lowest 50 atoms held, in a cell of 1.36 nm² by 27.5 Å, with a dipole correction. Its k-mesh is 2×2 shifted for structures and 3×3 for energies, which are extrapolated from a Gaussian smearing of 0.2 eV. Each energy had a search for lower electronic states. rev-vdW-DF2's also tested for a magnet, and the other methods have spin only where it found one. Wavenumbers are with the slab held still, so by the reduced mass the stretch of a bond to one of its atoms is too low, by up to about half where that atom is much the lighter. Reactants and products are each at their lowest found, and apart, from runs that aren't among those timed here. For a metal complex that any cycle doses, a whole silane, H2, O2, O3 and N2O, that is only among the forms in which it lands from the gas. Atoms count as bonded within 1.22 times the sum of their covalent radii plus 0.1 Å, and hollows of different stacking aren't told apart.", "search": "The learned potential PET-MAD began 18 scans and 40 guesses with the bonds half made, and refined the lowest, which it also tried at 24 other places. Another learned potential climbed from 32 copies of the lowest tops. DFT tried 4 of the lowest paths, and a lower one may exist. Moves between sites and conformers are taken to be faster than the step. One calculator jumped between all these structures, which is the likely cause of any warning on its trajectory's energy.", "known_errors": ["Against 15 barriers of small molecules on Ru, Rh, Ir and NiAl, derived from measurements (three are those of functionals that match molecular beams, one of them RPBE), the mean absolute error was 0.41 eV (46% of the mean size) in rev-vdW-DF2, 0.50 (55%) in r²SCAN+rVV10, 0.35 (39%) in optB88-vdW and 0.16 (18%) in RPBE. On average rev-vdW-DF2 put the 7 from the gas 0.56 eV (77%) too low, the 5 splittings on the surface 0.29 eV (31%) too low and the 3 recombinations 0.28 eV (22%) too high. In rev-vdW-DF2, 29 differences between them of over 0.2 eV (0.87 on average) were 58% off, and 86% had the right sign. So rev-vdW-DF2 missed our pass mark (0.2 eV and 25%, with differences under 50% off and 85% right in sign). RPBE met it. Trends between faces are barely tested. No measured case had a halogen, a precursor or a large ligand, or was on Mo or a silicide.", "A random 162 steps were searched again on PET-MAD alone, about three times as hard and from another seed. In rev-vdW-DF2 its top was over 0.1 eV lower (about 14% of a typical barrier) in 24, and that much higher in 11. Only 10 of the lower ones were converged saddles that lead to the products, and those were at most 0.5 eV lower.", "As a test of the program alone, VASP made r²SCAN+rVV10 single points on the same structures for 1099 steps of smaller fragments without spin. Its barriers differed from our DFT code's by a mean 0.004 eV (0.6% of their mean size), and by at most 0.03."], "outcome": "The top is a saddle that was converged on DFT's forces, with a negative curvature along its mode. DFT relaxations from its two sides gave the structures before and after it. Those could stop at 0.05 eV/Å, so either may be a shelf and no true minimum.", "top_above_the_reactants_eV": {"rev-vdW-DF2": 1.4, "r²SCAN+rVV10": 1.47, "optB88-vdW": 1.44, "RPBE": 1.49, "range": "0.09 eV, 6% of their mean size (0.07 eV without RPBE)"}, "reaction_energy_eV": {"rev-vdW-DF2": 0.89, "r²SCAN+rVV10": 0.87, "optB88-vdW": 0.91, "RPBE": 0.74, "range": "0.17 eV, 20% of their mean size (0.04 eV without RPBE)", "signs": "agree"}, "rates": {"about": "By transition-state theory, at kT/h over the highest in free energy of the top and the two sides, with no tunnelling, diffusion or count of equivalent paths. Where two fragments meet, a constant is per site, and is to be multiplied by both coverages. The adsorbate's atoms vibrate harmonically on a rigid slab, with imaginary modes and those under 50 cm⁻¹ raised to that, which understates the entropy of what is loosely bound.", "°C": [200, 300, 400], "forward": {"rev-vdW-DF2_zero_point_change_to_the_top_eV": 0.03, "rev-vdW-DF2_prefactor_over_the_top_at_300_°C_per_s": "2.0e+10", "log10_rate_constant_per_s": {"rev-vdW-DF2": [-4.8, -2.3, -0.6], "r²SCAN+rVV10": [-5.5, -2.9, -1.0], "optB88-vdW": [-5.2, -2.6, -0.8], "RPBE": [-5.7, -3.0, -1.2], "range": [0.9, 0.7, 0.6], "range_without_RPBE": [0.7, 0.6, 0.4]}}, "backward": {"rev-vdW-DF2_zero_point_change_to_the_top_eV": -0.02, "rev-vdW-DF2_prefactor_over_the_top_at_300_°C_per_s": "1.3e+12", "log10_rate_constant_per_s": {"rev-vdW-DF2": [6.8, 7.8, 8.4], "r²SCAN+rVV10": [6.0, 7.1, 7.9], "optB88-vdW": [6.7, 7.7, 8.3], "RPBE": [4.4, 5.7, 6.7], "range": [2.4, 2.1, 1.7], "range_without_RPBE": [0.8, 0.7, 0.5]}}}, "in_rev-vdW-DF2": {"apart": {"H2*": "no bond to the slab", "Cl*": "Cl to 1 Si and 1 Ti", "HCl*": "no bond to the slab", "H*": "H to 1 Si"}, "along_the_path": {"before": {"eV_against_the_top_on_the_structures_mesh": -1.39, "parting_H1–H2_Å": 0.75, "forming_H1–Cl3_Å": 3.23, "bonded": "Cl to 1 Si and 1 Ti"}, "top": {"eV_against_the_top_on_the_structures_mesh": 0.0, "parting_H1–H2_Å": 0.86, "forming_H1–Cl3_Å": 1.77, "bonded": "H to 1 Si; Cl to 1 Ti"}, "after": {"eV_against_the_top_on_the_structures_mesh": -0.15, "parting_H1–H2_Å": 1.35, "forming_H1–Cl3_Å": 1.34, "bonded": "H to 1 Si; Cl to 1 Ti"}}, "at_the_top": {"bonds_to_the_slab_Å": {"H2–Si(s)": [1.78], "Cl3–Ti(s)": [2.48]}, "own_bonds_Å": {"H1–H2": 0.86}, "bader_charge_e": -0.67, "bader_charges_e": {"H1": 0.22, "H2": -0.3, "Cl3": -0.59}, "work_function_eV": {"clean": 4.95, "with_it": 5.0}, "d_band_centre_of_the_bonded_atoms_when_clean_eV": 1.01, "largest_move_of_a_slab_atom_Å": 0.36, "wavenumbers_cm-1": "377i 54 132 183 225 695 737 1129 2560", "structure_Å": "H1 0.00 0.00 1.54; H2 -0.54 -0.63 1.29; Cl3 1.16 1.34 1.63; Si(s) -0.47 -0.54 -0.49; Ti(s) 1.37 1.58 -0.83"}}, "run_times": ["a search for a fragment's poses with the learned potential PET-MAD (92 atoms): 116 s on 16 vCPUs (Intel Xeon).", "a search for a step's saddles with the learned potential PET-MAD (93 atoms): 1,367 s on 16 vCPUs (AMD EPYC).", "rev-vdW-DF2 search for a saddle and its ends in our DFT code, with the learned potential PET-MAD choosing the steps, 2 runs (93 atoms): 911 to 1,159 s each on 16 vCPUs (AMD EPYC, Intel Xeon).", "rev-vdW-DF2 relaxation of a slab in our DFT code (90 atoms): 52 s on 16 vCPUs (Intel Xeon).", "rev-vdW-DF2 single point on a slab in our DFT code, with a search for lower electronic states, 3 runs (90 to 93 atoms): 22 to 345 s each on 16 vCPUs (AMD EPYC).", "r²SCAN+rVV10 single point on a slab in our DFT code, with a search for lower electronic states, 2 runs (90 to 93 atoms): 124 to 141 s each on 16 vCPUs (AMD EPYC).", "optB88-vdW single point on a slab in our DFT code, with a search for lower electronic states, 2 runs (90 to 93 atoms): 68 to 71 s each on 16 vCPUs (Intel Xeon).", "RPBE single point on a slab in our DFT code, with a search for lower electronic states, 2 runs (90 to 93 atoms): 38 to 67 s each on 16 vCPUs (AMD EPYC, Intel Xeon).", "searches for saddles and their ends with a learned potential, and not DFT (93 atoms): 13 s on one shared H100.", "rev-vdW-DF2 force constants of an adsorbate by finite differences in our DFT code (93 atoms): 378 s on 16 vCPUs (AMD EPYC)."]}